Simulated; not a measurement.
{"formula": "Cu2BeGeS4", "space_group": "I-42m", "property": "vacancy", "of": {"defect": "Ge vacancy", "ends_as": "Be on Ge's site beside a vacancy of Be", "charge": 0}, "method": {"name": "r²SCAN supercell, relaxed in a fixed cell", "program": "dft", "known_error": "In 25 pure metals the vacancy's energy was 0.3 eV from the measured one on average and up to 1.1 eV off, and five vacancies other than O's in compounds with a gap were 0.2 to 1.1 eV too low; no alloy or metallic compound was checked, and of magnetic compounds only two oxides, whose O vacancies were 0.3 and 0.9 eV too high."}, "notes": ["It is in a supercell of 64 atoms that repeats every 10.1 Å.", "This functional tends to spread holes that may really be localised, with a distortion and a deep level, and no starting structure was made to localise a single one.", "Only the neutral defect was calculated, though in a crystal with a gap a charged one may cost less.", "The remaining notes are on the crystal's structure and ground state.", "r²SCAN puts Cu's and Ag's filled d levels too high, so such a compound's gap is typically 0.6 to 1.1 eV too narrow, and can close."], "caution": "Some of these results are doubtful; see the notes after them.", "structure": {"cell": {"a": 5.072, "c": 10.663}, "sites": [["Cu", "4d", 0, 0.5, 0.25], ["Be", "2a", 0, 0, 0], ["Ge", "2b", 0, 0, 0.5], ["S", "8i", 0.2398, 0.2398, 0.1198]], "relaxed_in": "r²SCAN", "starting_structure": "a calculated one, made by putting other elements into a structure from the Materials Project or the Crystallography Open Database and relaxing it with the learned potential PET-OMat"}, "values": {"formation_energy_with_its_atom_put_in_its_element_eV": 1.93, "the_same_with_no_atom_moved_eV": 3.61, "element_as": "Ge (space group Fd-3m)", "change_of_net_moment_muB": null}, "ground_state": {"method": "r²SCAN", "program": "dft", "energy_above_hull_meV_per_atom": 26, "magnetic_order": "none"}, "notes_on_the_results": {"notes": ["Relaxing moves the nearest atoms: 4 S by 0.08 to 0.21 Å inwards. One Be atom moves into the empty site and leaves its own, so the defect is an antisite beside a vacancy of Be. The distances that shorten by 0.4 Å or more, to under 3.6 Å, are 1 Be–S from 5.60 to 2.14 Å, 2 Be–S from 4.24 to 2.16 Å, 2 Be–Cu from 6.27 to 3.59 Å, 1 Be–Be from 7.17 to 3.50 Å and 2 Be–Be from 5.07 to 3.51 Å.", "It has a moment of 2.93 μB. This cell's electrons don't divide between the spins in whole numbers, as a lone defect's would, so its moment is unsure. The crystal's gap in r²SCAN is 0.69 eV, and the vacancy leaves 4.0 holes in the valence band or near it. Electrons or holes crowd the band of so small a cell, and an estimate of that, 0.08 eV, has been taken off the energy.", "A learned potential (PET-OMat) gave DFT its first guess, and found no other low minimum by pushing the atoms around this vacancy. Five further starting structures for DFT had a new bond or two between the vacancy's anions, or one anion moved into the empty site. Those gave no clearly lower form. The potential also relaxed nearby atoms of other elements into the empty site. Only its lowest result was a further starting structure for DFT, with one Be moved in from 3.6 Å away. That led to the lowest form. No run began with a new bond between the anions around the site that the Be left, which might lower the form with the moved Be. A form with the site still empty could persist behind a barrier, which wasn't calculated. Such a search can miss a still lower form. Also relaxed: the same site from its first guess, 1.13 eV higher (its largest move is Cu's 0.14 Å); the same site from a starting structure with bonded anions, 1.97 eV higher (its largest move is S's 0.73 Å and its shortest new contact is S–S at 2.23 Å); the same site from a starting structure with an anion in the empty site, 2.51 eV higher (its largest move is S's 2.08 Å, its shortest new contact is S–S at 2.09 Å and its highest filled level lies about 0.3 eV above the valence band); the same site from a starting structure with bonded anions, 2.53 eV higher; the same site from a starting structure with bonded anions, 3.07 eV higher; the same site from a starting structure with bonded anions, 4.47 eV higher. Part of that comparison is only on the relaxation's coarser k-points.", "The crystal lies above a mixture that has elemental Ge, so Ge's chemical potential in it may be above the element's, which would raise the energy by as much."]}, "run_times": {"this_property": ["The learned potential PET-OMat, relaxations of a supercell with a vacancy (63 atoms, 1 defect position): 26 s on 16 vCPUs (Intel Xeon).", "r²SCAN relaxation in a fixed cell, 9 runs (63 atoms, 16 k-points): from 28 s (7 steps) to 99 s (spin-polarised, 5 steps) on 16 vCPUs, summing to 8.0 min.", "r²SCAN single point, 20 runs (63 atoms, spin-polarised): from 29 s to 3.0 min (both of those: 16 k-points) on 16 vCPUs (Intel Xeon), summing to 27 min.", "r²SCAN single point (8 atoms, 128 k-points): 8 s on 4 vCPUs (AMD EPYC).", "r²SCAN relaxation in a fixed cell, 2 runs (16 k-points, 5 steps): 1.9 min (64 atoms) and 6.9 min (63 atoms) on 4 vCPUs (Intel Xeon).", "r²SCAN relaxation in a fixed cell (63 atoms, 16 k-points, spin-polarised, 3 steps): 2.1 min on 16 vCPUs (Intel Xeon).", "r²SCAN single point, 8 runs (63 atoms, spin-polarised): from 4.8 min to 14 min (both of those: 16 k-points) on 4 vCPUs (Intel Xeon), summing to 72 min.", "Together these used 15 vCPU-hours.", "Its runs, timed or not, include those on the perfect crystal, but not any shared ones behind its element's energy.", "Besides those, the learned potential PET-OMat, relaxations with an atom of another element moved into the empty site: 7 min on 16 vCPUs (AMD EPYC), for 64 vacancies at once."]}}